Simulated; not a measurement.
{"fragment": "N2", "formula": "N2", "covered_by": "hfac*, 2 in the cell, or 1.3 a nm²", "abbreviations": {"hfac": "hexafluoroacetylacetonate, C5HO2F6"}, "face": "Ru(0001)", "about": "Part of a network of reactions for the thermal atomic layer deposition of Ru on itself. The slab was cut from the crystal at rev-vdW-DF2's lattice (a = 2.711, c = 4.276 Å), and is 6.4 Å thick, with its lowest 50% of atoms held. In rev-vdW-DF2's tests of this slab with Cl, CO and an adatom, a finer k-mesh than the energies' moved an energy of adsorption by up to 0.01 eV (0.5%), a wider cell (where the site was the same) by 0.01 eV (0.6%), and more held layers by 0.07 eV (3.3%), where the percentages are of those energies' mean size.", "method": "Plane-wave PAW DFT in our DFT code. rev-vdW-DF2 made the structures and vibrations, from starts that learned potentials proposed, and r²SCAN+rVV10, optB88-vdW and RPBE are single points on those structures. optB88-vdW is close kin to rev-vdW-DF2, so their agreement shows little. RPBE has no dispersion, so it binds large fragments too weakly, to the slab and to each other. A star marks what is adsorbed. Energies are electronic, with no zero-point energy unless they say so. PET-MAD ran with D3 dispersion. The slab is Ru100, with its lowest 50 atoms held, in a cell of 1.59 nm² by 25 Å, with a dipole correction. Its k-mesh is 2×2 shifted for structures and 3×3 shifted for energies, which are extrapolated from a Gaussian smearing of 0.2 eV. Each energy had a search for lower electronic states. rev-vdW-DF2's also tested for a magnet, and the other methods have spin only where it found one. In a bond or a structure the slab's atoms are marked (s) and the layer's (l), and z is from the slab's highest atom under the layer alone. Atoms count as bonded within 1.22 times the sum of their covalent radii plus 0.1 Å, and hollows of different stacking aren't told apart. Wavenumbers are with the slab held still, so by the reduced mass the stretch of a bond to one of its atoms is too low, by up to about half where that atom is much the lighter. The layer is held still too, so the stretch of a heavy atom's bond to one of its light atoms can be several times too low. The layer's copies are spectators, and whatever the equation names is added to them. Every structure has that same count, which stay whole on the slab but are arranged anew, and its energy is taken against the layer alone, as its own search arranged it, which needn't be the lowest way. What is added can squeeze the spectators into the rest of a small cell, which can cost more than on a wide face at this coverage. Only a metal atom that is added, bare or in a complex, may bond to spectators, and not if one of its ligands is their like. Any other bond to one counts as another species, and so as another step. Whether such a layer would form, or last at a process's temperature, isn't tested here.", "the_layer_alone_in_rev-vdW-DF2": {"copies_by_their_bonds": {"C to 1 Ru (×2); C to 2 Ru; O to 2 Ru (×2)": 2}}, "known_errors": ["Against 9 binding energies of H, O and small molecules on Ru, Rh and Ir, derived from measurements, the mean absolute error was 0.33 eV (29% of the mean size) in rev-vdW-DF2, 0.49 (43%) in r²SCAN+rVV10, 0.33 (29%) in optB88-vdW and 0.29 (25%) in RPBE. In rev-vdW-DF2, all of them were too strong. RPBE's error is mostly that of NH₃ and two alkanes, which it binds too weakly or not at all. In rev-vdW-DF2, 7 differences between them of over 0.2 eV (0.61 on average) were 25% off, and 100% had the right sign. So rev-vdW-DF2 missed our pass mark (0.2 eV and 25%, with differences under 50% off and 85% right in sign). Trends between faces are barely tested. No measured case had a halogen, a precursor or a large ligand, or was on Mo or a compound.", "That check is of clean faces. Among spectators only two values were checked, water's binding among O on Ru and CO's barrier to burning among O on Rh (with 0.44 of a layer, against the measured 0.5), and the mean absolute error was 0.18 eV (20% of the mean size) in rev-vdW-DF2, 0.33 (37%) in r²SCAN+rVV10, 0.18 (21%) in optB88-vdW and 0.27 (30%) in RPBE. These are too few for a pass.", "A lower arrangement may exist. A fragment that is no step's reactant has seldom had such a start.", "Of 161 random states and tops on covered faces, a search twice as long from another seed found one lower by over 0.1 eV for 29 (18%), by 1.12 eV at most, and only a higher one for 25. It found one for 1 of the 2 that had none.", "In 14 random cases with no spin in the narrower cells, VASP's r²SCAN+rVV10 gave the saddles' heights over their two ends within 0.008 eV of this program's on average (1.0% of their mean size), and 0.04 eV at worst."], "search": "The learned potential PET-MAD relaxed 73 starts, and then 32 changes to the lowest. Another learned potential relaxed the lowest again. DFT relaxed 4 of the proposed structures.", "reaction": "N2(g) → N2*", "its_energy_eV": {"covered": {"rev-vdW-DF2": -0.79, "r²SCAN+rVV10": -0.92, "optB88-vdW": -0.8, "RPBE": -0.22, "range": "0.70 eV, 103% of their mean size (0.13 eV without RPBE)", "signs": "agree"}, "clean": {"rev-vdW-DF2": -0.74, "r²SCAN+rVV10": -0.84, "optB88-vdW": -0.73, "RPBE": -0.31}}, "rise_from_the_clean_face_eV": {"rev-vdW-DF2": -0.05, "r²SCAN+rVV10": -0.08, "optB88-vdW": -0.07, "RPBE": 0.09, "range": "0.17 eV, of values near zero (0.03 eV without RPBE)", "signs": "differ, but only by RPBE's"}, "in_rev-vdW-DF2": {"bonded": "N to 1 Ru", "bonded_on_the_clean_face": "N to 1 Ru", "bonds_to_the_slab_Å": {"N1–Ru(s)": [1.98]}, "own_bonds_Å": {"N1–N2": 1.12}, "bader_charge_e": -0.2, "bader_charges_e": {"N1": -0.27, "N2": 0.07}, "work_function_eV": {"the_layer_alone": 5.59, "with_it": 5.58}, "wavenumbers_cm-1": "73 98 327 343 350 2141", "to_the_nearest_spectators_Å": ["N1–F(l) 2.85", "N2–F(l) 3.22"], "structure_Å": "N1 0.00 0.00 1.97; N2 0.04 0.10 3.08; Ru(s) -0.06 -0.13 -0.01; F(l) -0.86 -2.67 2.49; F(l) 3.11 -0.74 2.56"}, "notes": ["Some of the clean face's values are from a cell of another width."], "run_times": ["a search for a fragment's layers with the learned potential PET-MAD (212 atoms): 6,185 s on 16 vCPUs (AMD EPYC).", "anneals by molecular dynamics, and relaxations with a learned potential, and not DFT (128 atoms): 89 s on one shared H100.", "relaxations with a learned potential, and not DFT, 2 runs (128 to 130 atoms): 2 to 3 s each on one shared H100.", "rev-vdW-DF2 relaxation of a slab in our DFT code, 8 runs (128 to 130 atoms): 179 to 810 s each on 16 vCPUs (AMD EPYC, Intel Xeon).", "a run of our DFT code that needed more memory (128 atoms): 363 s on 16 vCPUs (AMD EPYC).", "rev-vdW-DF2 single point on a slab in our DFT code, with a search for lower electronic states (128 atoms): 447 s on 32 vCPUs (AMD EPYC).", "a search for a fragment's poses with the learned potential PET-MAD (102 atoms): 145 s on 16 vCPUs (Intel Xeon).", "a search for a fragment's poses among spectators with the learned potential PET-MAD (130 atoms): 575 s on 16 vCPUs (Intel Xeon).", "rev-vdW-DF2 single point on a slab in our DFT code, with a search for lower electronic states, 3 runs (128 to 130 atoms): 69 to 1,177 s each on 16 vCPUs (AMD EPYC, Intel Xeon).", "r²SCAN+rVV10 single point on a slab in our DFT code, with a search for lower electronic states, 2 runs (128 to 130 atoms): 574 to 595 s each on 16 vCPUs (AMD EPYC, Intel Xeon).", "optB88-vdW single point on a slab in our DFT code, with a search for lower electronic states, 2 runs (128 to 130 atoms): 141 to 283 s each on 16 vCPUs (AMD EPYC, Intel Xeon).", "RPBE single point on a slab in our DFT code, with a search for lower electronic states, 2 runs (128 to 130 atoms): 119 to 152 s each on 16 vCPUs (AMD EPYC, Intel Xeon).", "rev-vdW-DF2 force constants of an adsorbate by finite differences in our DFT code (130 atoms): 648 s on 16 vCPUs (Intel Xeon)."]}